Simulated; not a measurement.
{"series": "Capture at the (+2/+1) level of Zn_i in wurtzite ZnO, alone and with a neighbouring defect", "what_changes": "the neighbour", "about": "These values are gathered from the members' own records, and the series may have further members that aren't given here. A pair of members is compared in the methods that have both. The methods disagree on it if two put it in opposite orders, each by more than any stated margin, and it's otherwise too close to tell if one is within that margin. Signs are counted likewise. A percentage is null where the mean size is within the margin. Agreement between methods doesn't show that they're right.", "quantities": [{"quantity": "the level above the valence band, in eV", "methods_and_checks": ["DFT, in supercells of 120 to 224 sites, with the screened hybrid HSE06, r²SCAN with 1/ε∞ of exact exchange (DD-r²SCAN), the middle-range hybrid HISS and plain r²SCAN. Each has its own band edges and its own curves, along the line between the two charges' minima. A small v is a vacancy. HSE06's levels passed their lab check, missing 55 measured ones, mostly in Si, Ge and GaN, by 0.13 eV on average (10% of the gap), while HISS's and r²SCAN's failed it. HSE06's differences within a host missed by 0.14 eV, nearly their own mean size, its only three in oxides were about 0.4 eV too shallow, and no gate oxide or silicon nitride was checked."], "members": [{"member": "N_O–Zn_i", "note": "It's outside the gap in r²SCAN.", "HSE06": 0.14, "HISS": 0.67, "r²SCAN": -0.41}, {"member": "Cu_Zn–Zn_i", "note": "Its own record has further notes. In Cu_Zn–Zn_i(+2), Cu has left its site. In Cu_Zn–Zn_i(+1), Cu has left its site. It's outside the gap in r²SCAN.", "HSE06": 0.6, "DD-r²SCAN": 1.12, "HISS": 0.95, "r²SCAN": -0.36}]}, {"quantity": "the mean of the two charges' relaxation energies, in eV", "methods_and_checks": ["DFT, in supercells of 120 to 224 sites, with the screened hybrid HSE06, r²SCAN with 1/ε∞ of exact exchange (DD-r²SCAN), the middle-range hybrid HISS and plain r²SCAN. Each has its own band edges and its own curves, along the line between the two charges' minima. A small v is a vacancy. These missed their lab check: 20 in HSE06, mostly in GaN, were too large by 0.17 eV on average (53% of their mean), as an offset and not a factor, though changes within a host were good to 28%."], "members": [{"member": "N_O–Zn_i", "note": "HSE06's and r²SCAN's rest on an extended curve.", "HSE06": 0.76, "DD-r²SCAN": 0.88, "HISS": 1.07, "r²SCAN": 0.26}, {"member": "Cu_Zn–Zn_i", "note": "Its own record has further notes. In Cu_Zn–Zn_i(+2), Cu has left its site. In Cu_Zn–Zn_i(+1), Cu has left its site. r²SCAN's rests on an extended curve.", "HSE06": 1.28, "DD-r²SCAN": 1.35, "HISS": 1.44}]}, {"quantity": "the classical barrier to capturing an electron, in eV, where the level is in the gap and the curves give one under 2.5", "methods_and_checks": ["DFT, in supercells of 120 to 224 sites, with the screened hybrid HSE06, r²SCAN with 1/ε∞ of exact exchange (DD-r²SCAN), the middle-range hybrid HISS and plain r²SCAN. Each has its own band edges and its own curves, along the line between the two charges' minima. A small v is a vacancy. These missed their lab check: half of 16 in HSE06 were 0.12 to 2.3 eV where the measured activation energy is under 0.09, so a high one doesn't show that the real capture is slow."], "members": [{"member": "N_O–Zn_i"}, {"member": "Cu_Zn–Zn_i", "note": "Its own record has further notes. In Cu_Zn–Zn_i(+2), Cu has left its site. In Cu_Zn–Zn_i(+1), Cu has left its site."}]}, {"quantity": "the classical barrier to capturing a hole, in eV, where the level is in the gap and the curves give one under 2.5", "methods_and_checks": ["DFT, in supercells of 120 to 224 sites, with the screened hybrid HSE06, r²SCAN with 1/ε∞ of exact exchange (DD-r²SCAN), the middle-range hybrid HISS and plain r²SCAN. Each has its own band edges and its own curves, along the line between the two charges' minima. A small v is a vacancy. These missed their lab check: half of 16 in HSE06 were 0.12 to 2.3 eV where the measured activation energy is under 0.09, so a high one doesn't show that the real capture is slow."], "members": [{"member": "N_O–Zn_i", "DD-r²SCAN": 0.01, "HISS": 0.02}, {"member": "Cu_Zn–Zn_i", "note": "Its own record has further notes. In Cu_Zn–Zn_i(+2), Cu has left its site. In Cu_Zn–Zn_i(+1), Cu has left its site.", "DD-r²SCAN": 0.01, "HISS": 0.09}]}]}